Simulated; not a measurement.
{"formula": "MgGa4O7", "space_group": "C2/c", "property": "point defect", "of": {"defect": "Dy on Mg's site"}, "method": {"name": "HSE06 supercell at one k-point, with the atoms held where r²SCAN left them after a search in PBEsol, and corrected for its size, with the 4f electrons of Dy held in the core, as many as Dy³⁺ has", "program": "VASP 6.6.1, with our DFT code for the band gap and the permittivities, and pydefect 0.10.1 for the correction", "known_error": "This sort of defect wasn't checked systematically, but donors' levels deeper than 0.1 eV were 0.3 eV from measured ones on average, and anion vacancies' 0.5 eV; any level at which the 4f shell of Dy gains or loses an electron is missing, and so is any charge that needs one."}, "notes": ["Charges from +1 to −1 were calculated, in a supercell of 96 atoms whose images lie 10.4 Å apart. There, at one mean-value k-point, away from Γ, VASP relaxed eleven defect structures with PBEsol, and then, with r²SCAN, the best at each charge that the defect held. A relaxation stops, often at its first step in the second functional, once it is predicted to gain under 4 meV more in the first or 8 meV in the second, and that gain is counted. One that runs out of steps may have up to 50 meV left. The size correction (after Kumagai and Oba) uses a static permittivity of 6 to 26 by axis.", "Only the nearest neighbours are listed, so longer bonds may be left out.", "The remaining notes are on the crystal's structure and ground state.", "The gap in r²SCAN is typically 20 to 30% too narrow, by our tests."], "caution": "Some of these results are doubtful; see the notes after them.", "structure": {"cell": {"a": 12.581, "b": 8.856, "c": 5.471, "beta": 104.97}, "sites": [["Mg", "4e", 0, 0.2194, 0.25], ["Ga", "8f", 0.1212, 0.4359, 0.7133], ["Ga", "8f", 0.1465, 0.0836, 0.8319], ["O", "4e", 0, 0.4541, 0.25], ["O", "8f", 0.1014, 0.2414, 0.6141], ["O", "8f", 0.1053, 0.0849, 0.1302], ["O", "8f", 0.1994, 0.4364, 0.0553]], "relaxed_in": "r²SCAN", "starting_structure": "a guess, made by putting other elements into another crystal's structure, and relaxing or resizing it with learned potentials"}, "values": {"host_band_gap_eV": 4.5, "stable_charges": [1, 0], "transition_levels": [{"charges": "+1/0", "above_valence_band_eV": 4.47, "below_conduction_band_eV": 0.04, "kind": "shallow donor"}]}, "ground_state": {"method": "r²SCAN", "program": "our DFT code", "energy_above_hull_meV_per_atom": 41, "magnetic_order": "none"}, "notes_on_the_results": {"notes": ["VASP then ran HSE06 on three of the defect's structures and on the perfect cell, with the atoms held. Those are the states that were stable in r²SCAN or might become so, and the hybrid hasn't tested any other charge. The valence-band top is the perfect cell's highest level, moved by r²SCAN's step from its k-point to the true top, and the gap of 4.5 eV is HSE06's by our DFT code.", "As the Fermi level rises through the gap, the defect's charge goes from +1 to 0. (+1/0) is shallow: no deeper state of its electron was found, and a hydrogen-like model with a calculated band mass of 0.33 free-electron masses binds it by roughly 0.037 eV. No negative state was found to be stable in the gap (though the crossing (+1/−1) lies only 0.32 eV inside the conduction band).", "Counting from the valence-band top, the study from r²SCAN's energies, in the same gap, has (+1/0) shallow, about 0.037 eV from the conduction-band bottom by a hydrogen-like model.", "At a charge of +1, it has 5 O at 2.14 to 2.23 Å, where Mg had 5 O at 2.01 to 2.08 Å.", "In HSE06 some of the charge is in a band at a charge of 0, so that state is left out.", "The 4f electrons of Dy are held in the core, so any band edge, level or trapping that they would bring is left out. At a charge of −1 the extra electrons spread widely from each of the search's usual starting structures that settled in PBEsol, whose conduction band lies too low. So four distorted starting structures were relaxed again at a k-point where that band lies 0.85 eV higher. The lowest structure that kept those electrons localised was relaxed in r²SCAN at the usual k-point, and kept them there too.", "These further numbers aren't settled. A state at a charge of 0 isn't counted, since some of the charge is in a band. If it is counted, then by HSE06's own states, at +1, 0 and −1, (+1/0) lies 0.69 eV inside the conduction band. The energy of so spread an electron depends on the cell. At its one k-point, the perfect crystal's lowest empty level lies 0.66 eV above the conduction-band bottom, and the electron gains up to 0.11 eV by exchange with itself.", "A shallow level's depth isn't the hybrid's own, since the model takes its mass and permittivity from the study in r²SCAN. HSE06 often makes so wide a gap too narrow, by a few tenths of an eV or, in the widest, by over 2 eV, so levels may lie further from one edge or both than is given, and one just inside the true gap may be missed."]}, "run_times": {"this_property": ["Our DFT code, r²SCAN single point (24 atoms, 36 k-points): 10 s on 4 vCPUs (Intel Xeon).", "Our DFT code, HSE06 single point with band energies (24 atoms, 30 k-points, bands at 2 k-points): 93 s on 16 vCPUs (Intel Xeon).", "Our DFT code, r²SCAN single point with band energies (24 atoms, 64 k-points, bands at 4 k-points): 21 s on 4 vCPUs (Intel Xeon).", "Our DFT code, r²SCAN DFPT Γ-point phonons, permittivity and Born charges with their ground state (24 atoms, 36 k-points, further k-points of its own for the field's response): 65 s on 16 vCPUs (AMD EPYC).", "pydefect, finite-size charge corrections, 13 runs: 2 to 3 s each on 4 vCPUs (AMD EPYC), summing to 37 s.", "Its runs, timed or not, include those on the perfect crystal, and the semilocal search for the defect's structures."]}}